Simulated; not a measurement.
{"formula": "KNa2P3O6N3H3·2H2O", "space_group": "P-1", "property": "electric field gradients and quadrupole couplings", "method": {"name": "r²SCAN", "program": "dft", "known_error": "In our tests on 74 crystals, 83 quadrupole couplings of various elements lay typically 10% from the measured ones, and within 25% four times in five, though small ones can be far off."}, "notes": ["The gradients are for atoms at rest. Vzz is the tensor's principal value of largest size. A coupling is the size of eQVzz/h, for the isotope's tabulated quadrupole moment Q (Stone, IAEA, INDC(NDS)-0833, 2021). A site's number counts its element's sites in the structure's order.", "Our tests had no ²H, and no ¹⁴N in a molecule. Where water or a CH₃, NH₃ or NH₄ group turns, a measured coupling is an average, and can be far smaller.", "The remaining notes are on the crystal's structure and ground state.", "The gap in r²SCAN is typically 20 to 30% too narrow, by our tests."], "caution": "Some of these results are doubtful; see the notes after them.", "values": {"sites": {"K": {"Vzz_1e21_V_per_m2": 1.26, "asymmetry": 0.59, "isotope": "39K", "quadrupole_coupling_size_MHz": 1.84, "highest_NQR_line_MHz": 0.974}, "Na1": {"Vzz_1e21_V_per_m2": 0.53, "asymmetry": 0.2, "Vzz_axis": "at 38° to its shortest bond (to O)", "isotope": "23Na", "quadrupole_coupling_size_MHz": 1.33, "highest_NQR_line_MHz": 0.67}, "Na2": {"Vzz_1e21_V_per_m2": 0.64, "asymmetry": 0.73, "Vzz_axis": "at 80° to its shortest bond (to O)", "isotope": "23Na", "quadrupole_coupling_size_MHz": 1.6, "highest_NQR_line_MHz": 0.868}, "P1": {"Vzz_1e21_V_per_m2": -4.68, "asymmetry": 0.72}, "P2": {"Vzz_1e21_V_per_m2": -4.22, "asymmetry": 0.67}, "P3": {"Vzz_1e21_V_per_m2": -4.9, "asymmetry": 0.66}, "O1": {"Vzz_1e21_V_per_m2": 7.69, "asymmetry": 0.11, "isotope": "17O", "quadrupole_coupling_size_MHz": 4.76, "highest_NQR_line_MHz": 1.42}, "O2": {"Vzz_1e21_V_per_m2": 7.63, "asymmetry": 0.32, "isotope": "17O", "quadrupole_coupling_size_MHz": 4.72, "highest_NQR_line_MHz": 1.39}, "O3": {"Vzz_1e21_V_per_m2": 7.54, "asymmetry": 0.13, "isotope": "17O", "quadrupole_coupling_size_MHz": 4.66, "highest_NQR_line_MHz": 1.39}, "O4": {"Vzz_1e21_V_per_m2": 7.66, "asymmetry": 0.02, "isotope": "17O", "quadrupole_coupling_size_MHz": 4.74, "highest_NQR_line_MHz": 1.42}, "O5": {"Vzz_1e21_V_per_m2": -13.0, "asymmetry": 0.91, "isotope": "17O", "quadrupole_coupling_size_MHz": 8.07, "highest_NQR_line_MHz": 2.16}, "O6": {"Vzz_1e21_V_per_m2": 7.49, "asymmetry": 0.29, "isotope": "17O", "quadrupole_coupling_size_MHz": 4.64, "highest_NQR_line_MHz": 1.37}, "O7": {"Vzz_1e21_V_per_m2": 7.62, "asymmetry": 0.39, "isotope": "17O", "quadrupole_coupling_size_MHz": 4.71, "highest_NQR_line_MHz": 1.37}, "O8": {"Vzz_1e21_V_per_m2": -14.3, "asymmetry": 0.82, "isotope": "17O", "quadrupole_coupling_size_MHz": 8.83, "highest_NQR_line_MHz": 2.41}, "N1": {"Vzz_1e21_V_per_m2": -7.57, "asymmetry": 0.03, "isotope": "14N", "quadrupole_coupling_size_MHz": 3.74, "highest_NQR_line_MHz": 2.83}, "N2": {"Vzz_1e21_V_per_m2": -7.6, "asymmetry": 0.16, "isotope": "14N", "quadrupole_coupling_size_MHz": 3.76, "highest_NQR_line_MHz": 2.97}, "N3": {"Vzz_1e21_V_per_m2": -8.27, "asymmetry": 0.04, "isotope": "14N", "quadrupole_coupling_size_MHz": 4.09, "highest_NQR_line_MHz": 3.1}, "H1": {"Vzz_1e21_V_per_m2": 3.45, "asymmetry": 0.14, "isotope": "2H", "quadrupole_coupling_size_MHz": 0.238, "highest_NQR_line_MHz": 0.187}, "H2": {"Vzz_1e21_V_per_m2": 3.02, "asymmetry": 0.17, "isotope": "2H", "quadrupole_coupling_size_MHz": 0.209, "highest_NQR_line_MHz": 0.165}, "H3": {"Vzz_1e21_V_per_m2": 3.18, "asymmetry": 0.13, "isotope": "2H", "quadrupole_coupling_size_MHz": 0.22, "highest_NQR_line_MHz": 0.172}, "H4": {"Vzz_1e21_V_per_m2": 3.73, "asymmetry": 0.1, "isotope": "2H", "quadrupole_coupling_size_MHz": 0.258, "highest_NQR_line_MHz": 0.2}, "H5": {"Vzz_1e21_V_per_m2": 3.22, "asymmetry": 0.17, "isotope": "2H", "quadrupole_coupling_size_MHz": 0.222, "highest_NQR_line_MHz": 0.176}, "H6": {"Vzz_1e21_V_per_m2": 4.04, "asymmetry": 0.12, "isotope": "2H", "quadrupole_coupling_size_MHz": 0.279, "highest_NQR_line_MHz": 0.218}, "H7": {"Vzz_1e21_V_per_m2": 3.39, "asymmetry": 0.14, "isotope": "2H", "quadrupole_coupling_size_MHz": 0.234, "highest_NQR_line_MHz": 0.184}}}, "structure": {"cell": {"a": 7.904, "b": 7.984, "c": 8.479, "alpha": 76.31, "beta": 83.3, "gamma": 77.03}, "sites": [["K", "2i", 0.1199, 0.214, 0.4502], ["Na", "2i", 0.3508, 0.3477, 0.0055], ["Na", "2i", 0.4277, 0.4863, 0.3342], ["P", "2i", 0.0518, 0.6643, 0.151], ["P", "2i", 0.2493, 0.7904, 0.8449], ["P", "2i", 0.2883, 0.9111, 0.1398], ["O", "2i", 0.1399, 0.3226, 0.8024], ["O", "2i", 0.1781, 0.4961, 0.2089], ["O", "2i", 0.1968, 0.8813, 0.6748], ["O", "2i", 0.2605, 0.0892, 0.1794], ["O", "2i", 0.269, 0.5568, 0.5647], ["O", "2i", 0.4004, 0.6371, 0.8659], ["O", "2i", 0.4446, 0.7722, 0.1964], ["O", "2i", 0.4531, 0.1959, 0.5109], ["N", "2i", 0.0737, 0.7194, 0.9468], ["N", "2i", 0.1091, 0.8272, 0.2182], ["N", "2i", 0.2875, 0.9416, 0.9364], ["H", "2i", 0.0048, 0.927, 0.2264], ["H", "2i", 0.0416, 0.2149, 0.1026], ["H", "2i", 0.2218, 0.4769, 0.658], ["H", "2i", 0.2457, 0.6717, 0.5924], ["H", "2i", 0.2573, 0.0702, 0.8759], ["H", "2i", 0.4439, 0.8707, 0.5368], ["H", "2i", 0.4838, 0.1976, 0.6192]], "relaxed_in": "r²SCAN", "starting_structure": "a calculated one from the Materials Project"}, "ground_state": {"method": "r²SCAN", "program": "dft", "energy_above_hull_meV_per_atom": 62, "magnetic_order": "none"}, "notes_on_the_results": {"notes": ["Where the asymmetry is near 1, Vzz's sign and axis say little."]}, "run_times": {"this_property": ["r²SCAN single point with electric field gradients (48 atoms, 80 k-points): 18 s on 16 vCPUs (AMD EPYC)."]}}